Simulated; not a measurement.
{"formula": "Mg7(HAsO4)4(AsO4)2", "space_group": "P-1", "property": "elastic stiffness", "method": {"name": "r²SCAN, from the stresses under strains of about 1% with the atoms relaxed, at 0 K", "program": "dft", "known_error": "In our tests of r²SCAN on semiconductors and insulators without moments, the bulk modulus was typically 6% from the measured one (167 crystals), and the shear modulus 4%, mostly too high (57)."}, "notes": ["The constants are the independent ones, in Voigt's notation, with x along a and y in the plane of a and b.", "The first three moduli are a polycrystal's, as Hill's means of Reuss's and Voigt's bounds, and they give the sound speeds and the Debye temperature. The hydrostatic bulk modulus is a single crystal's, in the limit of zero pressure. The minimum conductivity is Cahill's estimate of what vibrations alone would carry in the same solid fully disordered, at high temperature, and isn't the crystal's.", "An elastically stable crystal can still have unstable vibrations.", "The remaining notes are on the crystal's structure and ground state.", "The gap in r²SCAN is typically 20 to 30% too narrow, by our tests."], "structure": {"cell": {"a": 6.654, "b": 8.034, "c": 9.745, "alpha": 104.77, "beta": 107.96, "gamma": 101.11}, "sites": [["Mg", "1a", 0, 0, 0], ["Mg", "2i", 0.0557, 0.7096, 0.5146], ["Mg", "2i", 0.2758, 0.8059, 0.2865], ["Mg", "2i", 0.3822, 0.4598, 0.1104], ["H", "2i", 0.174, 0.8759, 0.8033], ["H", "2i", 0.3592, 0.4148, 0.5677], ["As", "2i", 0.0912, 0.5803, 0.8292], ["As", "2i", 0.2292, 0.1544, 0.7802], ["As", "2i", 0.4076, 0.2318, 0.3709], ["O", "2i", 0.0075, 0.185, 0.6604], ["O", "2i", 0.0595, 0.5431, 0.6448], ["O", "2i", 0.1161, 0.8001, 0.9082], ["O", "2i", 0.1323, 0.5465, 0.1591], ["O", "2i", 0.1975, 0.9247, 0.7176], ["O", "2i", 0.2202, 0.192, 0.9566], ["O", "2i", 0.2516, 0.0352, 0.233], ["O", "2i", 0.2586, 0.2988, 0.4833], ["O", "2i", 0.3193, 0.5286, 0.916], ["O", "2i", 0.3689, 0.7889, 0.5027], ["O", "2i", 0.4673, 0.2517, 0.77], ["O", "2i", 0.4723, 0.3976, 0.305]], "relaxed_in": "r²SCAN", "starting_structure": "a measured one from the Crystallography Open Database"}, "values": {"bulk_modulus_GPa": 94.8, "shear_modulus_GPa": 51.1, "young_modulus_GPa": 130, "poisson_ratio": 0.27, "elastically_stable": true, "elastic_constants_GPa": {"C11": 199, "C12": 60.0, "C13": 52.7, "C22": 178, "C23": 58.8, "C33": 144, "C44": 54.7, "C55": 46.6, "C66": 42.5, "C14": -10.9, "C15": -4.4, "C16": 4.7, "C24": -0.1, "C25": 1.0, "C26": 2.5, "C34": -2.0, "C35": -8.8, "C36": -0.7, "C45": -2.8, "C46": -3.3, "C56": -0.8}, "density_g_per_cm3": 3.65, "hydrostatic_bulk_modulus_GPa": 93.5, "bulk_modulus_bounds_GPa": [93.5, 96.1], "shear_modulus_bounds_GPa": [50.0, 52.1], "universal_anisotropy_index": 0.23, "bulk_over_shear_modulus": 1.86, "young_moduli_along_x_y_z_GPa": [168, 145, 117], "linear_compressibilities_along_x_y_z_per_TPa": [2.92, 3.09, 4.67], "longitudinal_sound_speed_km_per_s": 6.68, "transverse_sound_speed_km_per_s": 3.74, "mean_sound_speed_km_per_s": 4.16, "debye_temperature_K": 554, "minimum_lattice_thermal_conductivity_W_per_m_K": 1.6}, "ground_state": {"method": "r²SCAN", "program": "dft", "energy_above_hull_meV_per_atom": 0, "magnetic_order": "none"}, "run_times": {"this_property": ["r²SCAN relaxation in a fixed cell for the elastic constants, 13 runs (41 atoms, 45 k-points): from 18 s (1 step) to 63 s (6 steps) on 16 vCPUs, summing to 8.0 min."]}}